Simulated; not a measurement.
{"formula": "NpIr3B2", "space_group": "P6/mmm", "property": "relaxed structure and formation energy", "method": {"name": "r²SCAN", "program": "dft", "known_error": "On compounds of Pa to Cm in our tests, with or without rVV10, it missed over 50 measured formation enthalpies by 0.07 to 0.08 eV per atom and 147 volumes by 2.2% on average."}, "notes": ["A learned potential took the relaxation's first steps, and DFT finished it. No distortion of lower symmetry was looked for, except any that an order of spins or orbitals brings, so the crystal may be unstable against one.", "The values with spin–orbit coupling rest on a further run, with no atom moved and the spins started along c. All the others leave it out. With Pa to Cm we haven't tested the coupling's effect on the formation energy against measurement, and it can differ much between functionals and between programs.", "The hull is built from a list of measured and predicted phases of these elements, in the same method. Most of those were relaxed by a learned potential and then loosely by DFT, which in a few left the potential's cell as it was.", "In our tests the cohesive energies of 22 transition metals missed by 0.4 eV per atom on average, and a compound carries its elements' errors in proportion.", "In our tests the cohesive energies of Th to Cm missed by up to 1 eV per atom.", "The states at the Fermi level are averaged over about 0.1 eV.", "Our list of phases has no other structure of this formula, so none was compared.", "A partly filled 5f shell has several states in r²SCAN, and a calculation can end in one that is up to 0.1 eV per atom above the lowest, with another gap and another ranking of the magnetic orders. In our tests, r²SCAN's volumes for metals with moments on uranium, plutonium or americium ran from 6% too small to 15% too large.", "The moments on neptunium are the spins alone, without the orbital moment, which opposes the spin and is usually as large or larger. The real moments on neptunium, and their order, may be quite different, and in many such metals they vanish.", "Neptunium has no stable isotope, so this crystal is radioactive.", "DFT can miss strong correlation in the 5f bands of neptunium, so the real states at the Fermi level may be quite different.", "r²SCAN can give a metal moments that are too large, or that the real one lacks, and can choose the wrong order."], "caution": "Some of these results are doubtful; see the notes after them.", "values": {"formation_energy_eV_per_atom": -0.67, "energy_above_hull_meV_per_atom": 0, "cohesive_energy_eV_per_atom": 7.02, "band_gap_eV": 0.0, "states_at_fermi_level_per_eV_per_atom": 0.35, "unenhanced_sommerfeld_coefficient_mJ_per_K2_per_mol_of_atoms": 0.83, "density_g_per_cm3": 17.09, "volume_Å3_per_atom": 13.52, "magnetic_order": "ferromagnetic", "kind_of_order_is_decided_in_this_method": false, "net_moment_μB_per_formula_unit": 3.82, "formation_energy_with_spin_orbit_eV_per_atom": -0.638, "band_gap_with_spin_orbit_eV": 0.0, "states_at_fermi_level_with_spin_orbit_per_eV_per_atom": 0.41, "dimensions_of_bonding": 3, "is_polar": false, "nearest_neighbours_Å": {"Ir–B": 2.21, "Np–Np": 3.04}, "neighbours": {"Np": "2 Np at 3.04 Å, 12 Ir at 3.16 Å and 6 B at 3.20 Å", "Ir": "4 B at 2.21 Å, 6 Ir (4 at 2.77 and 2 at 3.04 Å) and 4 Np at 3.16 Å", "B": "6 Ir at 2.21 Å and 3 Np at 3.20 Å"}, "lowest_mixture_of_other_formulas": [{"formula": "Np2Ir5B4", "space_group": "Fmmm", "share_of_atoms": 0.458, "formation_energy_eV_per_atom": -0.706, "structure_is_from": "OQMD"}, {"formula": "Np2Ir9B6", "space_group": "P6/mmm", "share_of_atoms": 0.354, "formation_energy_eV_per_atom": -0.574, "structure_is_from": "Alexandria"}, {"formula": "Np2Ir5B2", "space_group": "R-3m", "share_of_atoms": 0.188, "formation_energy_eV_per_atom": -0.708, "structure_is_by_analogy": true}], "energy_above_that_mixture_meV_per_atom": -10}, "structure": {"cell": {"a": 5.549, "c": 3.043}, "sites": [["Np", "1a", 0, 0, 0], ["Ir", "3g", 0.5, 0, 0.5], ["B", "2c", "1/3", "2/3", 0]], "relaxed_in": "r²SCAN", "before_relaxation": {"source": "a calculated one, made by putting other elements into a structure from the Materials Project or the Crystallography Open Database and relaxing it with the learned potential PET-OMat", "space_group": "P6/mmm", "cell": {"a": 5.583, "c": 3.01}, "sites": [["Np", "1a", 0, 0, 0], ["Ir", "3g", 0.5, 0, 0.5], ["B", "2c", "1/3", "2/3", 0]]}}, "notes_on_the_results": {"notes": ["The formation energy is relative to α-Np, fcc Ir and α-rhombohedral B.", "The relaxed crystal is itself among the listed phases, one built by analogy with a form of UIr₃B₂.", "The magnetic order is undecided, since an order that lay near or below parallel spins in rougher runs has no final run on this structure.", "A distortion to a lower symmetry shifts atoms by up to 0.02 Å, which is averaged out in the structure that is given."]}, "run_times": {"relaxation_and_ground_state": ["r²SCAN single point, 9 runs (spin-polarised): from 13 s (6 atoms, 637 k-points, light settings) to 46 s (6 atoms, 2,880 k-points) on 4 vCPUs, summing to 3.3 min.", "r²SCAN single point, 8 runs (spin-polarised): from 11 s (24 atoms, 196 k-points, light settings) to 1.8 min (24 atoms, 256 k-points, light settings) on 16 vCPUs (AMD EPYC), summing to 6.3 min.", "r²SCAN single point (24 atoms, 720 k-points, spin-polarised): 26 min on 32 vCPUs (Intel Xeon).", "r²SCAN relaxation, 8 runs (spin-polarised): from 27 s (6 atoms, 1,296 k-points, 5 steps) to 17 min (24 atoms, 720 k-points, 6 steps) on 16 vCPUs, summing to 41 min.", "r²SCAN relaxation (24 atoms, 147 k-points, spin-polarised, 11 steps): 22 min on 32 vCPUs (AMD EPYC).", "r²SCAN relaxation, with its SCF unconverged (24 atoms, 147 k-points, spin-polarised): 3.6 min on 16 vCPUs (AMD EPYC).", "r²SCAN single point with band energies (6 atoms, 1,134 k-points, bands at 710 k-points, spin-polarised): 35 s on 16 vCPUs (AMD EPYC).", "r²SCAN single point with density of states (6 atoms, 270 k-points, 2,160-point k-mesh for the density of states, spin-polarised): 17 s on 16 vCPUs (AMD EPYC).", "r²SCAN+SOC single point with density of states (6 atoms, 270 k-points, 2,160-point k-mesh for the density of states): 4.3 min on 16 vCPUs (AMD EPYC).", "Together these used 40 vCPU-hours."]}}